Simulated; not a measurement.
{"formula": "LaBiO2S", "space_group": "P3m1", "property": "Bader charges", "method": {"name": "r²SCAN, with Bader's analysis of the density", "program": "our DFT code", "known_error": "In our tests on over 100 crystals, our DFT code's and VASP's mean charges of an element differed by 0.01 e in the median, and by about 0.3 e at most, in perchlorates, where our DFT code's match a calculation with all the electrons."}, "notes": ["Sites are numbered by element in the order of the structure's list, and are given only where an element's atoms differ by 0.05 e or more.", "A Bader charge is not an oxidation state: in a salt it's usually smaller, and in an alloy it also counts how the atoms share the space.", "Our own script averages the atoms' charges, and gives any maximum of the density on a bond between two like atoms of a non-metal or metalloid to those atoms.", "The values leave out spin–orbit coupling.", "The remaining notes are on the crystal's structure and ground state.", "Without spin–orbit coupling, the gap in r²SCAN of a compound of Pb, Bi or Po can be far wider than the real one, as it is in PbTe and Bi₂Te₃.", "With spin–orbit coupling a gap in r²SCAN is usually too narrow, so it needn't be nearer the real one than the gap without."], "structure": {"cell": {"a": 4.018, "c": 6.871}, "sites": [["La", "1a", 0, 0, 0], ["Bi", "1b", "1/3", "2/3", 0.4392], ["O", "1a", 0, 0, 0.3504], ["O", "1b", "1/3", "2/3", 0.1002], ["S", "1c", "2/3", "1/3", 0.7193]], "relaxed_in": "r²SCAN", "starting_structure": "a calculated one from the Open Quantum Materials Database"}, "values": {"mean_charges_e": {"La": 2.05, "Bi": 1.8, "O": -1.31, "S": -1.23}, "charges_of_unlike_sites_e": {"O1": -1.28, "O2": -1.34}, "mean_basin_volumes_Å3": {"La": 19.4, "Bi": 19.4, "O": 14.7, "S": 27.9}}, "ground_state": {"method": "r²SCAN", "program": "our DFT code", "energy_above_hull_meV_per_atom": 55, "magnetic_order": "none"}, "run_times": {"this_property": ["Our DFT code, r²SCAN single point with Bader charges (5 atoms, 450 k-points): 13 s on 4 vCPUs (AMD EPYC)."]}}